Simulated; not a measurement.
{"formula": "K4TlI5", "space_group": "I4/m", "property": "effective masses", "method": {"name": "r²SCAN+rVV10 without spin–orbit coupling or phonons, as the bare bands' conductivity masses, averaged over each edge's carriers at 300 K", "program": "The DFT code and BoltzTraP2 26.3.1", "known_error": "Without spin–orbit coupling, masses in compounds of Tl, Pb, Bi, Po or At can be far off, and in our tests on two lead chalcogenides were about four times the measured ones or more."}, "notes": ["A carrier's mass is the harmonic mean over directions.", "The distance to the next band is the least at one k-point, among the states within 0.1 eV of the edge.", "Spin–orbit coupling on its heavy atoms can change the masses markedly.", "Values are capped at 50 mₑ. A heavier mass is only rough, and the interpolation's noise can make it far too light.", "Coordinates of k are in the reciprocal axes of the conventional cell.", "The remaining notes are on the crystal's structure and ground state.", "Without spin–orbit coupling, the gap in r²SCAN+rVV10 of a halide of Tl or Pb is typically about 10% too narrow.", "With spin–orbit coupling a gap in r²SCAN+rVV10 is usually too narrow, so it needn't be nearer the real one than the gap without."], "values": {"electron_mass_mₑ": 0.48, "electron_masses_by_direction_mₑ": {"in the ab plane": "over 50", "along c": 0.16}, "electron_density_of_states_mass_mₑ": 4.1, "effective_density_of_conduction_states_at_300_K_per_cm3": 2.1e+20, "conduction_bottom_at": "zone-boundary point k = (0.5, 0, 0.5)", "distance_to_the_next_conduction_band_eV": 0.4, "hole_mass_mₑ": 0.91, "hole_masses_by_direction_mₑ": {"in the ab plane": 14, "along c": 0.32}, "hole_density_of_states_mass_mₑ": 3.6, "effective_density_of_valence_states_at_300_K_per_cm3": 1.7e+20, "valence_top_at": "zone-boundary point k = (0.5, 0.5, 0.5)", "distance_to_the_next_valence_band_eV": 0.75}, "structure": {"cell": {"a": 11.066, "c": 6.992}, "sites": [["K", "8h", 0.2006, 0.3991, 0], ["Tl", "2a", 0, 0, 0], ["I", "2b", 0, 0, 0.5], ["I", "8h", 0.0998, 0.6994, 0]], "relaxed_in": "r²SCAN+rVV10", "starting_structure": "a calculated one, made by putting other elements into a structure from the Materials Project or the Crystallography Open Database and relaxing it with the learned potential PET-OMat"}, "ground_state": {"method": "r²SCAN+rVV10", "program": "dft", "energy_above_hull_meV_per_atom": 4, "magnetic_order": "none"}, "notes_on_the_results": {"notes": ["Electrons, whose edge lies at the zone-boundary point k = (0.5, 0, 0.5): 58 mₑ in the ab plane and 0.16 along c, with a harmonic mean of 0.48. Their density-of-states mass, with all bands and valleys, is 4.11 mₑ. At the edge's own wavevector, the next band lies 0.50 eV higher. Among the states within 0.1 eV of the edge, that vertical distance falls to about 0.40 eV."]}, "run_times": {"this_property": ["r²SCAN+rVV10 single point with band energies (10 atoms, 24 k-points, bands at 28 k-points): 8 s on 4 vCPUs (AMD EPYC).", "r²SCAN+rVV10 single point with band energies, 5 runs (10 atoms, 24 k-points): from 15 s (bands at 128 k-points) to 43 s (bands at 320 k-points) on 16 vCPUs (Intel Xeon), summing to 2.5 min.", "BoltzTraP2, band interpolation and Boltzmann transport (10 atoms, 3 bands, 654 irreducible k-points): 12 s on 4 vCPUs (AMD EPYC).", "Together these used 41 vCPU-minutes."]}}